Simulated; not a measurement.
{"material": "amorphous Sb₂₄Ge₁₀Se₆₆", "family": "selector and phase-change alloys", "design": {"base": "Se", "second": "Sb", "second_percent": 24, "third": "Ge", "third_percent": 10, "fourth": null, "fourth_percent": 0}, "nominal_atomic_percent": {"Ge": 10.0, "Sb": 24.0, "Se": 66.0}, "method": "One cell of this glass, which learned potentials quenched from the melt and DFT then relaxed. One cell's values scatter about the glass's. The melts were cooled under a load, which was chosen to bring six trial glasses near their measured densities. So fast a quench leaves more disorder than a real glass has, and the composition may really crystallise or unmix. VASP then calculated the cells in r²SCAN+rVV10 at one k-point, without spin. A cell counts as relaxed if no force is over 0.15 eV/Å. A learned potential proposes how the ions follow a strain or a field, and directions in which it slides are pinned. That can leave one cell's modulus a fifth too high. The moduli are Voigt's averages, an upper bound. Neighbours are counted within 0.4 Å of the sum of their covalent radii but not across four-membered rings, and their means are over the atoms. The mean bond length averages each kind of bond's median. The formation energy is from the elements' crystals and molecules, whose runs had their own cutoff and k-meshes, with no correction. The electrons' responses are plain r²SCAN's. The spectrum is of independent electrons on a finer mesh, with the empty bands raised by HSE06's shift. Tauc's line is fitted where α is 100,000 to 400,000 per cm. The index is at 1550 nm, from that spectrum alone. The index leaves out the defects' absorption, below the Tauc gap or under 0.25 eV in r²SCAN. A nearly gapless cell's index can be a fifth from the others'.", "check_against_measurements": {"summary": "Against measurements on chalcogenide films and glasses, this method's mean error, and its root-mean-square error in a change, were: density 3% low and 4% (32 cases, and 1 with no value); Young's modulus 14% low and 20% (32 cases); index 7% high and 11% (18 cases); dielectric constant κ 4% high and 24% (8 cases, and 2 with no value); Tauc gap 22% low and 29% (27 cases). Over amorphous materials of all sorts, they were 1% high and 2% for 50 bond lengths, and 1% high and 13% for 53 coordination numbers. Between like materials the Tauc gap did no better than predicting no change. There were too few cases to judge dielectric constant κ. No formation energy or thermal conductivity was compared.", "properties": {"density": {"bar": "met", "least_change_taken_as_resolved": "10%"}, "Young's modulus": {"bar": "missed, with an error in a change of 20%, against a bar of 13% and 44% for predicting no change", "least_change_taken_as_resolved": "22%"}, "refractive index": {"bar": "missed, with an error in a change of 11%, against a bar of 3.5% and 22% for predicting no change", "least_change_taken_as_resolved": "13%"}, "mean bond length": {"bar": "missed, with an error in a change of 2.7% among films, against a bar of 2% and 22% for predicting no change", "least_change_taken_as_resolved": "4%"}, "mean coordination number": {"bar": "missed, with an error in a change of 13% (15% among films), against a bar of 10% and 69% for predicting no change", "least_change_taken_as_resolved": "17%"}}, "failed": {"Tauc gap, between like materials": "an error in a change of 29%, against a bar of 9% and 24% for predicting no change"}}, "atoms_in_the_cell": {"Ge": 10, "Sb": 24, "Se": 66}, "density_g_per_cm3": 4.882, "youngs_modulus_gpa": 21.689, "mean_coordination": 2.52, "mean_bond_length_angstrom": 2.539, "formation_energy_ev_per_atom": -0.187, "static_dielectric_constant": 16.024, "refractive_index": 2.981, "tauc_gap_ev": 1.555, "bulk_modulus_gpa": 16.156, "shear_modulus_gpa": 8.497, "electronic_dielectric_constant": 8.505, "hse06_gap_between_levels_at_gamma_ev": 1.742, "failures": [], "structure_from_the_learned_potential": {"cubic_cell_side_angstrom": 14.323, "positions_angstrom": {"Ge": [[3.044, 8.596, 4.37], [11.103, 5.601, 6.471], [14.297, 8.134, 10.749], [3.655, 8.681, 10.837], [8.902, 9.786, 5.043], [2.824, 5.049, 14.121], [6.091, 7.743, 6.174], [5.393, 2.235, 11.085], [4.781, 13.951, 1.738], [13.21, 10.585, 1.577]], "Sb": [[14.274, 11.453, 10.096], [8.89, 0.043, 8.585], [12.975, 0.642, 11.641], [12.197, 2.961, 3.517], [5.009, 0.607, 7.353], [8.994, 2.593, 1.402], [11.686, 2.186, 7.397], [2.083, 8.958, 7.656], [3.791, 11.564, 13.094], [12.02, 11.964, 4.7], [1.11, 13.614, 5.827], [12.127, 0.055, 0.99], [10.97, 6.927, 9.828], [9.656, 8.781, 1.45], [0.573, 6.934, 1.925], [1.506, 12.828, 2.514], [10.779, 10.794, 12.525], [1.619, 0.878, 9.555], [12.248, 3.872, 13.713], [7.878, 3.821, 9.546], [5.861, 11.766, 4.858], [7.446, 12.292, 14.278], [7.931, 7.629, 12.639], [6.522, 4.937, 2.846]], "Se": [[8.326, 11.746, 3.856], [10.411, 0.018, 6.497], [7.389, 5.76, 6.638], [1.998, 6.975, 5.674], [5.34, 3.884, 6.043], [3.992, 8.94, 13.144], [7.353, 9.331, 0.315], [7.405, 2.694, 3.613], [5.628, 7.805, 9.764], [10.315, 2.038, 9.609], [4.133, 1.883, 13.075], [6.118, 12.017, 12.084], [0.417, 11.962, 0.324], [8.842, 7.775, 3.76], [1.147, 13.84, 11.76], [5.367, 8.131, 3.972], [7.314, 9.617, 6.897], [2.28, 4.437, 2.016], [2.91, 10.581, 5.708], [13.549, 3.16, 11.503], [9.628, 6.62, 14.313], [11.168, 11.75, 1.618], [3.278, 3.659, 7.098], [2.042, 6.947, 10.333], [2.388, 8.835, 2.112], [13.656, 2.525, 1.185], [1.074, 6.57, 13.724], [12.889, 8.438, 0.735], [6.235, 12.628, 7.299], [10.147, 0.606, 2.616], [4.049, 4.529, 3.746], [9.377, 7.056, 7.239], [9.417, 13.007, 12.679], [4.563, 11.582, 1.339], [9.18, 9.302, 11.042], [10.917, 10.032, 6.204], [12.298, 6.671, 4.738], [5.215, 4.304, 10.034], [13.523, 9.095, 8.738], [13.38, 0.31, 9.083], [7.35, 1.829, 7.467], [0.443, 1.759, 6.461], [13.957, 10.424, 3.806], [5.286, 14.183, 4.055], [12.737, 6.697, 11.739], [10.09, 3.591, 5.761], [4.67, 0.271, 9.941], [4.316, 7.275, 7.788], [3.164, 10.659, 9.714], [6.139, 4.097, 0.433], [7.699, 2.096, 11.516], [13.752, 4.834, 4.594], [5.009, 6.019, 14.001], [12.424, 5.125, 8.372], [13.738, 14.223, 3.269], [2.246, 2.64, 5.178], [2.463, 13.234, 8.026], [10.614, 1.921, 13.398], [2.67, 0.622, 1.416], [10.628, 4.548, 2.219], [11.702, 12.029, 10.453], [0.263, 9.96, 12.206], [2.329, 3.305, 12.57], [13.569, 12.19, 6.818], [9.471, 5.362, 11.277], [6.485, 0.519, 0.363]]}}, "structure_relaxed_by_dft": {"cubic_cell_side_angstrom": 14.445, "positions_angstrom": {"Ge": [[3.059, 8.776, 4.432], [11.077, 5.819, 6.671], [0.12, 8.355, 10.812], [3.787, 8.831, 10.862], [8.945, 10.092, 5.289], [2.861, 4.422, 14.189], [6.14, 7.829, 6.244], [5.421, 2.098, 11.201], [4.725, 13.757, 1.785], [13.157, 10.132, 1.895]], "Sb": [[14.412, 11.681, 10.111], [8.872, 0.178, 8.79], [13.237, 0.74, 11.719], [12.006, 3.207, 3.763], [4.858, 0.665, 7.393], [8.859, 2.755, 1.484], [11.696, 2.114, 7.343], [2.149, 9.129, 7.733], [4.054, 11.611, 13.265], [12.055, 12.132, 4.837], [1.06, 14.106, 5.587], [11.955, 0.486, 0.763], [11.32, 7.068, 9.927], [9.855, 8.345, 1.755], [0.975, 6.831, 2.169], [1.223, 12.681, 2.532], [11.082, 10.971, 12.679], [1.678, 0.96, 9.524], [12.538, 4.0, 13.85], [7.699, 3.829, 9.508], [5.873, 11.897, 5.004], [7.661, 12.354, 0.114], [7.944, 7.957, 12.735], [6.588, 5.396, 2.365]], "Se": [[8.341, 11.986, 4.007], [10.289, 0.039, 6.586], [7.209, 5.691, 6.729], [2.014, 7.119, 5.685], [5.392, 4.139, 5.97], [4.172, 8.992, 13.185], [7.582, 9.012, 0.64], [7.137, 3.116, 3.459], [5.689, 7.819, 9.79], [10.422, 2.183, 9.6], [4.332, 1.596, 13.227], [6.421, 12.021, 12.301], [14.297, 11.738, 0.526], [8.906, 7.995, 4.138], [1.222, 13.977, 11.715], [5.373, 8.252, 4.03], [7.26, 9.792, 7.022], [3.214, 3.416, 1.88], [2.902, 10.754, 5.763], [13.816, 3.277, 11.648], [9.905, 6.438, 13.507], [10.83, 10.774, 1.878], [3.578, 3.671, 7.465], [2.14, 7.124, 10.408], [2.326, 9.074, 2.18], [13.705, 2.467, 1.195], [1.107, 6.016, 14.132], [13.194, 7.895, 1.151], [6.282, 12.892, 7.378], [10.081, 0.76, 2.611], [3.984, 5.418, 2.827], [9.381, 7.124, 7.602], [9.722, 13.202, 13.111], [4.818, 11.4, 1.374], [9.329, 9.624, 11.259], [10.93, 10.388, 6.508], [12.243, 6.916, 4.914], [5.114, 4.178, 10.138], [13.657, 9.267, 8.816], [13.509, 0.469, 9.142], [7.351, 1.96, 7.589], [0.461, 2.135, 6.331], [13.917, 10.393, 4.098], [4.98, 14.218, 4.095], [13.107, 6.871, 11.848], [10.134, 3.778, 5.759], [4.644, 0.222, 9.978], [4.33, 7.366, 7.817], [3.313, 10.815, 9.725], [6.516, 4.422, 14.36], [7.775, 2.048, 11.441], [13.655, 5.075, 4.618], [4.747, 5.74, 13.563], [12.539, 5.196, 8.441], [13.781, 14.296, 3.284], [2.37, 3.141, 5.406], [2.431, 13.52, 7.879], [10.74, 2.128, 13.491], [2.571, 0.04, 1.064], [10.621, 4.669, 2.148], [11.874, 12.293, 10.599], [0.411, 10.213, 12.229], [2.275, 2.693, 12.659], [13.711, 12.668, 6.783], [9.939, 5.317, 11.422], [6.58, 0.305, 0.611]]}}, "run_times": ["melt and quench on a learned NEP in LAMMPS, and an anneal on PET-MAD-S 1.6, 6 runs (100 atoms): 649 to 1,575 s each on 4 vCPUs (AMD EPYC, Intel Xeon).", "r²SCAN+rVV10 relaxation in VASP, 6 runs (100 atoms): 1,073 to 1,925 s each on 16 vCPUs (AMD EPYC).", "r²SCAN response to a field in VASP, 4 runs (100 atoms): 1,463 to 4,115 s each on 16 vCPUs (AMD EPYC, Intel Xeon).", "r²SCAN+rVV10 force constants in VASP, 4 runs (100 atoms): 569 to 915 s each on 16 vCPUs (AMD EPYC).", "r²SCAN+rVV10 elastic constants in VASP, 6 runs (100 atoms): 575 to 1,424 s each on 16 vCPUs (AMD EPYC, Intel Xeon).", "HSE06 levels in VASP, 4 runs (100 atoms): 166 to 274 s each on 16 vCPUs (AMD EPYC, Intel Xeon).", "r²SCAN optical spectrum in VASP, 4 runs (100 atoms): 391 to 442 s each on 16 vCPUs (Intel Xeon)."]}